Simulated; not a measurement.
{"formula": "PbInSeI", "space_group": "R3m", "property": "electric field gradients and quadrupole couplings", "method": {"name": "r²SCAN+rVV10", "program": "dft", "known_error": "In our tests on 74 crystals, 83 quadrupole couplings of various elements lay typically 10% from the measured ones, and within 25% four times in five, though small ones can be far off."}, "notes": ["The gradients are for atoms at rest. Vzz is the tensor's principal value of largest size. A coupling is the size of eQVzz/h, for the isotope's tabulated quadrupole moment Q (Stone, IAEA, INDC(NDS)-0833, 2021).", "Spin–orbit coupling is left out, which can move the gradients at and beside Pb, In and I. In our tests it moved some heavy elements' by next to nothing, and Bi's in Bi₂Se₃ by over half.", "We haven't compared a gradient at Pb with measurement, so the known error doesn't cover it.", "The remaining notes are on the crystal's structure and ground state.", "The ground state's two gaps alone don't show whether spin–orbit coupling has inverted the bands.", "Without spin–orbit coupling, the gap in r²SCAN+rVV10 of a compound of Pb, Bi or Po can be far wider than the real one, as it is in PbTe and Bi₂Te₃.", "With spin–orbit coupling a gap in r²SCAN+rVV10 is usually too narrow, unless the bands are inverted, so it needn't be nearer the real one than the gap without."], "structure": {"cell": {"a": 4.374, "c": 24.795}, "sites": [["Pb", "3a", 0, 0, 0], ["In", "3a", 0, 0, 0.1946], ["Se", "3a", 0, 0, 0.6011], ["I", "3a", 0, 0, 0.421]], "relaxed_in": "r²SCAN+rVV10", "starting_structure": "a calculated one from the Alexandria database"}, "values": {"sites": {"Pb": {"Vzz_1e21_V_per_m2": 2.46, "asymmetry": 0.0}, "In": {"Vzz_1e21_V_per_m2": -2.2, "asymmetry": 0.0, "isotope": "115In", "quadrupole_coupling_size_MHz": 41.1, "highest_NQR_line_MHz": 6.85}, "Se": {"Vzz_1e21_V_per_m2": -3.86, "asymmetry": 0.0}, "I": {"Vzz_1e21_V_per_m2": 13.7, "asymmetry": 0.0, "Vzz_axis": "along c", "isotope": "127I", "quadrupole_coupling_size_MHz": 229, "highest_NQR_line_MHz": 68.6}}}, "ground_state": {"method": "r²SCAN+rVV10", "program": "dft", "energy_above_hull_meV_per_atom": 66, "magnetic_order": "none"}, "notes_on_the_results": {"notes": ["By Löwdin's projections, I's p orbital along the axis of Vzz holds 1.68 electrons, and the two across it 1.78 each on average. These counts move charge from anions to cations, so they compare only between sites with like neighbours, and to about 0.03 electron. In our tests an imbalance of under 0.2 electron followed the gradient poorly."]}, "run_times": {"this_property": ["r²SCAN+rVV10 single point with electric field gradients (4 atoms, 338 k-points): 20 s on 4 vCPUs (Intel Xeon).", "r²SCAN+rVV10 single point (4 atoms, 338 k-points): 24 s on 4 vCPUs (Intel Xeon).", "Together these used 2.9 vCPU-minutes."]}}